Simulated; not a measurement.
{"formula": "CsRbAuCl", "space_group": "R3m", "property": "refractive index and optical absorption", "method": {"name": "r²SCAN+rVV10 by independent particles, moved to HSE06's gap, without excitons, local fields, phonons or spin–orbit coupling", "program": "dft", "known_error": "In our tests on 54 crystals with direct gaps over 1.2 eV, it missed the refractive index measured below the gap by 3% on average, while Abbe numbers were about a quarter too high, and absorption near the edge was often only half the measured."}, "notes": ["If p, d or f levels of Au form a band edge, spin–orbit coupling mixes them, which can shrink the spread between polarisations.", "The onsets share the error of HSE06's gap. In our tests on 150 semiconductors to which it gave 1 to 4 eV, HSE06 missed the measured gap by 0.3 eV on average, and was up to about 1 eV too narrow in ionic ones.", "Coordinates of k are in the reciprocal axes of the conventional cell.", "The remaining notes are on the crystal's structure and ground state.", "In our tests on compounds of Rh, Ir, Pd, Pt or Au with oxygen or a halogen, the gap in r²SCAN+rVV10 was typically 30 to 50% narrower than HSE06's, which may itself be too wide."], "structure": {"cell": {"a": 4.799, "c": 24.282}, "sites": [["Cs", "3a", 0, 0, 0], ["Rb", "3a", 0, 0, 0.4914], ["Au", "3a", 0, 0, 0.2424], ["Cl", "3a", 0, 0, 0.7514]], "relaxed_in": "r²SCAN+rVV10", "starting_structure": "a calculated one from the Alexandria database"}, "values": {"refractive_index_at_long_wavelengths": 1.87, "electronic_permittivity": 3.49, "refractive_index_at_589_nm": 1.96, "refractive_index_at_589_nm_by_polarisation": {"across c": 1.98, "along c": 1.94}, "birefringence_at_long_wavelengths": 0.017, "birefringence_at_589_nm": 0.04, "abbe_number": 11, "onset_of_direct_absorption_at_1_per_μm_eV": 3.63, "onset_above_band_gap_eV": 0.31, "onset_of_direct_absorption_at_10_per_μm_eV": 3.68, "direct_absorption_at_589_nm_per_μm": 0, "efficiency_of_an_ideal_solar_cell_0.5_μm_thick_by_direct_absorption_percent": 0.7}, "ground_state": {"method": "r²SCAN+rVV10", "program": "dft", "energy_above_hull_meV_per_atom": 73, "magnetic_order": "none"}, "notes_on_the_results": {"notes": ["Every transition is moved up by 0.29 eV, which makes the least direct gap 3.63 eV, as in HSE06. The band gap in HSE06 is 3.32 eV, and without phonons nothing is absorbed between the two.", "The transition across r²SCAN+rVV10's least direct gap, at the zone-boundary point k = (0.5, 0, 0.5), is allowed: its Kane energy 2|p|²/m is 2.75 eV, as a mean over polarisations (4.0 across c and 0.15 along c).", "Some polarisation reaches 1 per μm at 3.63 eV, and at 3.95 eV all of them do, a spread of 0.31 eV. By axis, it is first reached at 3.63 eV across c and 3.95 eV along c.", "Up to 11 eV, the mean ε₂, smoothed by 0.1 eV, has 7 peaks, of which the lowest in energy and the most prominent are 4.4 at 4.1 eV, 5.9 at 5.0 eV, 3.2 at 6.1 eV and 2.4 at 7.2 eV."]}, "run_times": {"this_property": ["HSE06 single point with band energies (4 atoms, 32 k-points, bands at 1 k-point): 18 s on 16 vCPUs (Intel Xeon).", "r²SCAN+rVV10 single point with independent-particle optics (4 atoms, 108 k-points, 50 bands, k·p interpolation between the k-points): 23 s on 4 vCPUs (Intel Xeon).", "r²SCAN+rVV10 single point with independent-particle optics (4 atoms, 108 k-points, 1 k-point for the optics, 12 empty bands): 21 s on 4 vCPUs (Intel Xeon).", "Together these used 7.7 vCPU-minutes."]}}